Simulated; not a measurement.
{"formula": "GeSb2Se4", "space_group": "R3m", "property": "second-order optical susceptibility", "method": {"name": "r²SCAN perturbation theory to third order, for the electrons at low frequency with the ions held, on the structure from r²SCAN+rVV10", "program": "The DFT code, with our own scripts for the figures over directions", "known_error": "The error of these figures isn't known, since our tests against measurement counted no such run."}, "notes": ["The response has local fields but no excitons, and keeps r²SCAN's own gap, which is about 0.6 eV on its k-mesh, though a mesh can miss the band edges.", "The remaining notes are on the crystal's structure and ground state.", "With spin–orbit coupling a gap in r²SCAN+rVV10 is usually too narrow, so it needn't be nearer the real one than the gap without."], "caution": "Some of these results are doubtful; see the notes after them.", "values": {"powder_d_pm_per_V": null, "largest_d_with_pump_and_harmonic_polarised_alike_pm_per_V": null}, "structure": {"cell": {"a": 3.984, "c": 39.616}, "sites": [["Ge", "3a", 0, 0, 0], ["Sb", "3a", 0, 0, 0.1416], ["Sb", "3a", 0, 0, 0.5708], ["Se", "3a", 0, 0, 0.2777], ["Se", "3a", 0, 0, 0.4358], ["Se", "3a", 0, 0, 0.6987], ["Se", "3a", 0, 0, 0.8572]], "relaxed_in": "r²SCAN+rVV10", "starting_structure": "a calculated one, made by putting other elements into a structure from the Materials Project or the Crystallography Open Database and relaxing it with the learned potential PET-OMat"}, "ground_state": {"method": "r²SCAN+rVV10", "program": "dft", "energy_above_hull_meV_per_atom": 45, "magnetic_order": "none"}, "notes_on_the_results": {"notes": ["This run failed a check, so its figures are only in these notes, as calculated, and aren't given as values. In r²SCAN+rVV10 the gap is only 0.27 eV, under our limit of 0.3 eV, below which a response of third order may be far off. In r²SCAN+rVV10 the least direct gap is only 0.27 eV, under our limit of 0.7 eV, below which a response of third order depends strongly on the gap, and may not be converged.", "d = χ⁽²⁾/2 in pm/V, with x along a and z along c: d₂₂ = +7366, d₃₁ = −4350, d₃₃ = −2135, and symmetry gives the rest.", "Kurtz and Perry's root mean square over orientations, as for a powder, is 6868 pm/V. With the pump and its harmonic polarised alike, d reaches 10193 pm/V, at θ = 67° from z and φ = 30° from x.", "The electrons' refractive index at low frequency is 5.807 for light polarised across c and 4.659 along it. Miller's ratio, the powder's d over the cube of the mean susceptibility of 28.7, is 0.290 pm/V. The run bounds its own numerical error at 17.7 pm/V in an entry of d.", "Spin–orbit coupling, which this response leaves out, closes the crystal's calculated gap, and if it closes the real one these values don't hold.", "The remaining notes are on the crystal's structure and ground state.", "Another structure of this formula, one from OQMD in space group R-3m, lies 15 meV per atom below the crystal.", "In r²SCAN+rVV10, a gap as narrow as this crystal's is often half the real one, or less."]}, "run_times": {"this_property": ["r²SCAN DFPT Raman tensors and χ⁽²⁾ with their ground state (7 atoms, 64 k-points, 5,488-point k-mesh for the density and further k-points of its own for the field's response): 39 min on 16 vCPUs (AMD EPYC)."]}}